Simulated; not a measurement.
{"formula": "Se", "space_group": "P3_121", "property": "point defect", "of": {"defect": "As on Se's site"}, "method": {"name": "DD-RSH-CAM supercell at one k-point, with the atoms held where r²SCAN+rVV10 left them after a search in PBEsol, and corrected for its size", "program": "VASP 6.6.1, with our DFT code for the band gap and the permittivities, and pydefect 0.10.1 for the correction", "known_error": "Four deep acceptors' levels were 0.4 to 1.2 eV deeper than measured."}, "notes": ["Charges from +1 to −1 were calculated, in a supercell of 54 atoms whose images lie 12.5 Å apart. There, at one mean-value k-point, away from Γ, VASP relaxed seven defect structures with PBEsol, and then, with r²SCAN+rVV10, the best at each charge that the defect held. A relaxation stops, often at its first step in the second functional, once it is predicted to gain under 4 meV more in the first or 8 meV in the second, and that gain is counted. One that runs out of steps may have up to 50 meV left. The size correction (after Kumagai and Oba) uses a static permittivity of 9.9 to 15.6 by axis.", "Only the nearest neighbours are listed, so longer bonds may be left out."], "caution": "The crystal's structure or ground state is in some doubt; see the notes after the results.", "values": {"host_band_gap_eV": 1.62, "stable_charges": [0, -1], "transition_levels": [{"charges": "0/-1", "above_valence_band_eV": 0.84, "below_conduction_band_eV": 0.79}]}, "structure": {"cell": {"a": 4.299, "c": 5.036}, "sites": [["Se", "3a", 0.2282, 0, "1/3"]], "relaxed_in": "r²SCAN+rVV10", "starting_structure": "a measured one from the Crystallography Open Database"}, "ground_state": {"method": "r²SCAN+rVV10", "program": "our DFT code", "energy_above_hull_meV_per_atom": 0, "magnetic_order": "none"}, "notes_on_the_results": {"notes": ["VASP then ran DD-RSH-CAM on three of the defect's structures and on the perfect cell, with the atoms held. Those are the states that were stable in r²SCAN or might become so, and the hybrid hasn't tested any other charge. The valence-band top is the perfect cell's highest level, moved by r²SCAN's step from its k-point to the true top, and the gap of 1.6 eV is DD-RSH-CAM's by our DFT code. DD-RSH-CAM's share of exact exchange falls from 100% at short range to 9% at long range, which is the inverse of the crystal's electronic permittivity, and is half way between at 0.4 Å.", "As the Fermi level rises through the gap, the defect's charge goes from 0 to −1. (0/−1) lies 0.84 eV above the valence-band top and 0.79 eV below the conduction-band bottom. No positive state was found to be stable in the gap (though the crossing (+1/0) lies only 0.03 eV inside the valence band).", "Counting from the valence-band top, the study from r²SCAN+rVV10's energies, in HSE06's gap of 1.6 eV, has (0/−1) at 0.37 eV. That puts (0/−1) 1.20 eV below HSE06's conduction-band bottom.", "At a charge of −1, it has 3 Se at 2.42 to 2.85 Å, where Se had 2 Se at 2.39 Å. At a charge of 0, with one unpaired electron and 53% of the atoms' spin on one Se, it has 3 Se at 2.44 to 2.51 Å, where Se had 2 Se at 2.39 Å, and one Se atom has moved 0.8 Å towards the defect's site.", "The remaining notes are on the crystal's structure and ground state.", "At its size, the gap in r²SCAN+rVV10 is typically 20 to 40% too narrow, by our tests, and can be under half the real one."]}, "run_times": {"this_property": ["Our DFT code, r²SCAN DFPT permittivity and Born charges with their ground state (3 atoms, 288 k-points, 12×12×12 k-mesh for the density and further k-points of its own for the field's response): 95 s on 4 vCPUs (AMD EPYC).", "Our DFT code, RPA@r²SCAN dielectric matrix at one q-point with its ground state (3 atoms, 9 k-points, 724 empty bands, 150 eV screening cutoff): 13 s on 4 vCPUs (AMD EPYC).", "Our DFT code, DD-RSH-CAM single point (3 atoms, 243 k-points): 28 s on 16 vCPUs (AMD EPYC).", "Our DFT code, DD-RSH-CAM's screened stand-in single point with band energies (3 atoms, 243 k-points, bands at 5 k-points): 47 s on 16 vCPUs (AMD EPYC).", "Our DFT code, r²SCAN single point, 2 runs (3 atoms): 6 s (135 k-points) and 7 s (486 k-points) on 4 vCPUs (AMD EPYC).", "Our DFT code, r²SCAN single point with band energies, 6 runs (3 atoms): from 5 s (135 k-points, bands at 32 k-points) to 8 s (135 k-points, bands at 106 k-points) on 4 vCPUs (AMD EPYC), summing to 39 s.", "Our DFT code, HSE06 single point with band energies (3 atoms, 243 k-points, bands at 5 k-points): 43 s on 16 vCPUs (AMD EPYC).", "Our DFT code, r²SCAN DFPT Γ-point phonons, permittivity and Born charges with their ground state (3 atoms, 288 k-points, 12×12×12 k-mesh for the density and further k-points of its own for the field's response): 79 s on 4 vCPUs (AMD EPYC).", "pydefect, finite-size charge corrections, 8 runs: 2 to 3 s each on 4 vCPUs (AMD EPYC), summing to 21 s.", "Its runs, timed or not, include those on the perfect crystal, and the semilocal search for the defect's structures."]}}